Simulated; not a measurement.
{"formula": "PbSe", "space_group": "Fm-3m", "property": "lattice thermal conductivity", "of": {"temperature_K": 600}, "method": {"name": "the phonons' Boltzmann equation with three-phonon, four-phonon and isotope scattering, and wave-like tunnelling between branches, on forces from r²SCAN+rVV10", "program": "The DFT code, phono3py 4.13 and FourPhonon 1.3, with our own scripts for the force constants", "known_error": "In our tests near 300 K, some in PBEsol, crystals that were too anharmonic for this method or had imaginary modes came out at 0.3 to 4 times the measured value."}, "notes": ["Wavevectors q are in the reciprocal axes of the conventional cell.", "The vibrations are calculated without spin–orbit coupling, which can shift them with such heavy atoms.", "The remaining notes are on the crystal's structure and ground state.", "Without spin–orbit coupling, the gap in r²SCAN+rVV10 of a compound of Pb, Bi or Po can be far wider than the real one, as it is in PbTe and Bi₂Te₃.", "With spin–orbit coupling a gap in r²SCAN+rVV10 is usually too narrow, so it needn't be nearer the real one than the gap without."], "caution": "Some of these results are doubtful; see the notes after them.", "structure": {"cell": {"a": 6.14}, "sites": [["Pb", "4a", 0, 0, 0], ["Se", "4b", 0.5, 0.5, 0.5]], "relaxed_in": "r²SCAN+rVV10", "starting_structure": "a measured one from the Crystallography Open Database"}, "values": {"conductivity_W_per_m_K": null}, "measured": ["The measured thermal conductivity of the lattice is about 1.9 W/(m K), at room temperature, by laser flash, on a single crystal (Androulakis et al., arXiv:1108.2109, 2011).", "Defects scatter too, so a real sample's value tends to lie below a perfect crystal's."], "ground_state": {"method": "r²SCAN+rVV10", "program": "dft", "energy_above_hull_meV_per_atom": 0, "magnetic_order": "none"}, "notes_on_the_results": {"notes": ["The conductivity isn't settled at 600 K, since in displacements as large as thermal motion's the cubic forces are 35.9% of the harmonic ones, and we trust this perturbation theory only up to 30%. The fitted force constants give no imaginary phonon.", "Its phonons' widths are on average 21.9% of their frequencies, counting none as over 100%, where we trust this perturbation theory only up to 8%. The solution itself came to 0.72 W/(m K), as a mean over directions. That and the figures below may be far off, and count as no values. In our tests, crystals that were too anharmonic mostly came out at 0.4 to 0.9 times their measured conductivities, but CuI at 4 times. The force constants were fitted to the forces in 72 randomly displaced supercells, with Born charges found by perturbation theory with r²SCAN.", "The heat capacity is 1.43 MJ/(m³ K). In displacements as large as classical thermal motion's, the cubic forces are 36% of the harmonic ones. The strongest bonds set that figure, which says little of a loosely held atom. Over all the modes, most of which carry little heat, the phonons' widths are on average 21.9% of their frequencies. Four-phonon collisions make 26% of the scattering of those that carry the heat.", "Half of the heat is carried by phonons below 47 cm⁻¹, and nine tenths below 107, in a spectrum that reaches 154. Half is carried by free paths of over 1.5 nm, in modes that hold 8.1% of the heat capacity. Half is carried by phonons that are faster than 1.8 km/s, and half by those that live longer than 0.91 ps. These medians follow whichever modes still carry the heat, so more scattering can raise them.", "By frequency, in steps of 20 cm⁻¹ from zero, the shares of the heat are 20, 24, 13, 12, 15 and 13%, with 3% above 120. By branch, counted from the lowest at each wavevector, they are 25, 15, 30, 12, 12 and 6%.", "These are the 8 modes with the largest shares of the heat on this mesh of 9,261 wavevectors, each with its number of equivalent wavevectors, its frequency, speed and lifetime, and their joint share: branch 3 at q = (1/21, 1/21, 1/21), ×8, 14 cm⁻¹, 3.0 km/s, 31 ps, 5.6%; branch 2 at q = (1/7, 1/21, 1/21), ×24, 15 cm⁻¹, 2.0 km/s, 8.7 ps, 1.5%; branch 1 at q = (1/7, 1/21, 1/21), ×24, 14 cm⁻¹, 1.8 km/s, 11 ps, 1.4%; branch 3 at q = (2/21, 2/21, 0), ×12, 24 cm⁻¹, 3.2 km/s, 5.3 ps, 1.3%; branch 1 at q = (2/21, 2/21, 0), ×12, 10 cm⁻¹, 1.3 km/s, 33 ps, 1.2%; branch 2 at q = (1/21, 1/21, 1/21), ×8, 10 cm⁻¹, 2.1 km/s, 14 ps, 1.2%; branch 1 at q = (1/21, 1/21, 1/21), ×8, 10 cm⁻¹, 2.1 km/s, 14 ps, 1.2%; branch 1 at q = (5/21, 1/7, 1/21), ×48, 21 cm⁻¹, 1.6 km/s, 6.4 ps, 1.2%. The modes nearest Γ also stand for the longer waves that the mesh misses, so their shares, and those of the lowest frequencies, depend on the mesh. The four-phonon rates are sampled at random, so the lifetime and share of a mode that is scattered mostly that way can be far off.", "It would be 32% higher without four-phonon scattering, the same with one isotope of each element, and 5% lower by relaxation times, which treat every collision as resisting the flow. Tunnelling between modes gives 22% of it, or 0.16 W/(m K), which is left out of the shares of the heat above. Tunnelling isn't calculated again for any figure in grains, with one isotope or without four-phonon scattering. Our own correction for the longest sound waves, which phono3py's mesh samples poorly, gives 4% of the conductivity. In grains of 100 nm, whose walls scatter every phonon, it is 0.67 W/(m K), or 93% as much.", "At 600 K its phonons are strongly damped. Heat then also shifts their frequencies, which is left out, and can change the value by a third or more.", "A separate calculation of its harmonic spectrum, by frozen waves, found no imaginary mode at its own wavevectors.", "The remaining notes are on the crystal's structure and ground state.", "An estimate puts this formula's other structure higher. It rests on a stored DFT result in the DFT code's r²SCAN+rVV10."]}, "run_times": {"this_property": ["Drawing of randomly displaced supercells: 1 s on 4 vCPUs (AMD EPYC).", "r²SCAN+rVV10 single point, 76 runs: from 13 s (22 atoms, 18 k-points) to 63 s (28 atoms, 36 k-points) on 16 vCPUs, summing to 42 min.", "r²SCAN DFPT permittivity and Born charges with their ground state (2 atoms, 9×9×9 k-mesh, 12×12×12 k-mesh for the field's response in a reduced basis): 42 s on 4 vCPUs (Intel Xeon).", "phono3py and FourPhonon, phonon Boltzmann transport with three-phonon scattering and randomly sampled four-phonon processes, after a fit of force constants to given forces (2 atoms, 9,261 three-phonon q-points): 3.6 min on 16 vCPUs (AMD EPYC).", "Together these used 12 vCPU-hours."]}}